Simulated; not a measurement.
{"formula": "ZnSnP2", "space_group": "I-42d", "property": "relaxed structure and ground state", "method": {"name": "vdW-DF3-opt2", "program": "VASP 6.6.1", "in_general": "The crystal is relaxed with density functional theory in VASP, a plane-wave PAW code, using vdW-DF3-opt2, a nonlocal van der Waals functional, with spin. DFT starts from a learned potential's guess (PET-MAD or PET-OMat) where that lies near the starting structure, and from the starting structure too where the guess goes far. A few collinear magnetic orders are tried wherever a moment survives, and the relaxation keeps the starting symmetry unless such an order lowers it. All this is at 0 K, for perfectly ordered crystals, without zero-point energy, spin–orbit coupling or a Hubbard U. VASP gives the energies, forces and stresses, and our own optimiser moves the atoms and the cell, with the stress corrected for the finite cutoff."}, "structure": {"cell": {"a": 5.661, "c": 11.362}, "sites": [["Zn", "4a", 0, 0, 0], ["Sn", "4b", 0, 0, 0.5], ["P", "8d", 0.2263, 0.25, 0.125]], "relaxed_in": "vdW-DF3-opt2", "starting_structure": "a calculated one from the Materials Project", "before_relaxation": {"space_group": "I-42d", "cell": {"a": 5.648, "c": 11.324}, "sites": [["Zn", "4a", 0, 0, 0], ["Sn", "4b", 0, 0, 0.5], ["P", "8d", 0.2286, 0.25, 0.125]]}}, "values": {"volume_Å3_per_atom": 22.76, "density_g_per_cm3": 4.49, "formation_energy_eV_per_atom": -0.192, "band_gap_eV": 0.67, "least_direct_gap_eV": 0.67, "magnetic_order": "none"}, "notes_on_the_results": {"notes": ["Relaxed ZnSnP₂: space group I-42d, 8 atoms in the primitive cell, 22.76 Å³ per atom, 4.49 g/cm³", "Neighbours: Zn has 4 P at 2.38 Å [ZnP₄ tetrahedron]. Sn has 4 P at 2.53 Å [SnP₄ tetrahedron]. P has 2 Zn at 2.38 Å and 2 Sn at 2.53 Å.", "Formation energy: −0.192 eV per atom, from hcp Zn (space group P6_3/mmc), white Sn (space group I4_1/amd; vdW-DF3-opt2 puts this form 13 meV per atom lower than grey Sn) and black P (space group Cmce; measured enthalpies start from red P or else from white P, which lies higher).", "Magnetism: no moments survive from a start with parallel spins.", "Band gap (vdW-DF3-opt2): 0.67 eV, direct, at Γ."]}, "run_times": {"this_calculation": ["VASP, vdW-DF3-opt2 single point, 3 runs (8 atoms): from 35 s (32 k-points, spin-polarised, light settings) to 48 s (128 k-points) on 16 vCPUs (AMD EPYC), summing to 2.1 min.", "The learned potential PET-OMat, finite-difference Hessian to precondition DFT's relaxation (8 atoms): 12 s on 4 vCPUs (AMD EPYC).", "VASP, vdW-DF3-opt2 relaxation (8 atoms, 75 k-points, 3 steps): 95 s on 16 vCPUs (AMD EPYC).", "VASP, vdW-DF3-opt2 single point with band energies (8 atoms, 147 k-points, bands at 83 k-points): 93 s on 16 vCPUs (Intel Xeon).", "Together these used 85 vCPU-minutes."]}}